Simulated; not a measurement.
{"material": "amorphous SiO₂/largely crystalline HfO₂ with an oxide layer of 75% B and 25% Li", "family": "dipole layers between amorphous silica and largely crystalline hafnia", "design": {"dopant": "Li", "codopant": "B", "share": 75}, "added_cations_1e14_per_cm2": {"B": 5.44, "Li": 1.81}, "method": "Learned potentials made this structure. NEP89 quenched the two films, and PET-MAD relaxed them, and then, with every mass set to 25 u, melted the middle of the stack at 5000 K, held it at 3200 K for 4.5 ps, cooled it to 1400 K in 9 ps and then to 100 K, and relaxed it. r²SCAN at 500 eV (PAW, Γ point, dipole correction) then relaxed it for up to 12 steps, towards 0.12 eV/Å. Atoms tagged 0 stayed where the potentials put them, and those tagged 2 moved as one body. The undoped stacks' and crystalline oxides' values were calculated beforehand in the DFT code, with the same PAW files. A threshold shift is the vacuum step of a blank, which is the same stack with a layer of HfO₂, less this stack's.", "check_against_measurements": "This method missed its check: for six elements, differences between mean shifts were 0.32 V off, where 0.25 was allowed and predicting no change gives 0.44. That supports a large change's direction, and not its size. The other quantities are unchecked. No measured shift was compared for B. No measured shift was compared for Li.", "limits": "There is no silicon channel, gate metal or fixed charge, and the layer was put at the interface by hand. The potentials have no explicit long-range electrostatics. PET-MAD's energies favour large dipoles more than r²SCAN's do, so it probably exaggerates differences between layers. The slab's free faces can set its gap. The melt's height is fixed by an assumed volume for each oxide, which the added thickness mostly repeats.", "note": "This is one small glass. Its step scatters from glass to glass by 0.6 to 1.2 V, depending on the layer, so only the mean of many is a prediction. A state's shares are as the DFT code divides it among the atoms, and another division would give other shares.", "zero_of_the_shifts": "The blank only adds HfO₂ to HfO₂, which should shift nothing, yet its vacuum step lies 0.26 ± 0.05 V from that of the stack with no layer, for an unknown cause. So the zero of these shifts is unsure by about that much, and those from the blank were mostly more negative than the measured ones.", "threshold_shift_of_all_cells_V": {"mean": -0.619, "standard_error": 0.096, "cells": 128, "mean_from_the_stack_with_no_layer": -0.355}, "r2SCAN": {"vacuum_step_hafnia_less_silica_eV": 0.12, "slab_gap_eV": 3.966, "highest_filled_state_shares": {"O": 0.95, "Si": 0.0, "Hf": 0.05, "Li": 0.0, "B": 0.0}, "lowest_empty_state_shares": {"O": 0.69, "Si": 0.29, "Hf": 0.0, "Li": 0.0, "B": 0.01}, "threshold_shift_V": -1.944, "largest_force_left_eV_per_angstrom": 0.116, "dopants": {"B": {"effective_coordination_number": 2.92, "oxygen_bond_angstrom": 1.362, "share_of_its_oxygens_on_Si": 0.5, "share_of_its_oxygens_on_Hf": 0.38}, "Li": {"effective_coordination_number": 3.04, "oxygen_bond_angstrom": 1.902, "share_of_its_oxygens_on_Si": 0.0, "share_of_its_oxygens_on_Hf": 1.0}}, "Si_O_Si_bridges": 42, "oxygens_on_one_Si": 12, "O_O_bonds": 0}, "structure_from_the_learned_potentials": {"cell_angstrom": [10.5, 10.5, 28.0], "elements": "O Si O O O O O O Si Si O O O Si O O O Si O O Si O O O Si Si O Si Si Si Si O O O O O O Si Si O Si O Si O O O O O Si Si O O O Si O O O Si O O Si O Si O O Si Si O O O O O Hf O O O Hf O O O O O O O O O Hf O Hf O O O O O O O Hf O O O O O Hf O Hf O O O Hf O Hf Hf Hf O O O Hf O Hf Hf O O O Hf Hf O Hf O Hf O O Hf O O O Hf O Hf Hf Hf O Hf O O Li B B O O B O O O O O O Li O B O B B", "tags": "110000110001111101010001101100011000100010010101110001001001010101101000212111222211222212122122111221111212222212121111211221222122111112122111111111111111111111", "positions_angstrom": [[1.257, 5.058, 10.886], [0.776, 1.228, 9.449], [7.84, 9.416, 5.788], [8.157, 5.403, 7.578], [1.144, 0.239, 6.035], [3.814, 4.537, 5.776], [6.404, 8.385, 10.08], [6.467, 0.672, 10.034], [5.002, 1.686, 6.311], [2.759, 5.348, 6.738], [5.724, 2.92, 5.565], [4.017, 1.106, 11.821], [4.174, 9.904, 9.842], [3.19, 10.432, 11.053], [8.736, 4.562, 12.632], [5.88, 7.539, 12.41], [7.448, 3.324, 9.086], [8.953, 5.518, 11.392], [1.737, 1.59, 8.157], [2.096, 2.409, 15.24], [8.158, 5.497, 5.95], [0.932, 2.723, 5.837], [3.029, 6.828, 6.157], [9.321, 4.829, 9.969], [9.691, 9.169, 11.954], [9.995, 9.21, 8.841], [9.744, 8.744, 10.363], [1.386, 3.525, 11.357], [6.322, 9.556, 6.355], [4.019, 7.942, 6.773], [8.679, 4.283, 8.628], [5.248, 5.931, 10.16], [10.171, 6.541, 11.77], [1.177, 5.092, 6.637], [6.14, 9.698, 7.972], [0.122, 8.522, 5.792], [1.261, 3.504, 12.974], [4.744, 5.787, 8.635], [5.435, 4.437, 6.019], [9.903, 0.354, 8.89], [6.223, 7.008, 10.922], [5.652, 0.36, 5.694], [0.051, 3.935, 6.415], [5.028, 5.39, 14.413], [9.838, 3.474, 7.81], [5.319, 2.93, 10.399], [8.956, 8.503, 7.828], [1.758, 0.301, 10.384], [1.35, 3.729, 14.623], [6.199, 2.312, 9.233], [4.578, 7.365, 8.209], [5.369, 8.294, 5.941], [9.338, 4.465, 5.461], [6.842, 8.704, 13.062], [8.583, 6.984, 5.55], [2.973, 9.179, 6.682], [0.444, 2.504, 10.44], [1.333, 9.26, 6.639], [5.412, 1.902, 7.856], [2.878, 3.162, 10.895], [9.041, 8.372, 6.206], [2.915, 9.234, 12.092], [1.845, 1.586, 6.538], [7.645, 6.333, 10.987], [5.596, 4.886, 7.582], [4.235, 2.717, 11.604], [5.711, 9.681, 9.487], [3.397, 1.702, 6.128], [0.63, 8.886, 12.632], [3.217, 5.222, 8.321], [0.969, 8.95, 8.196], [6.674, 5.241, 5.321], [6.33, 7.483, 22.253], [1.512, 0.038, 17.559], [10.286, 5.744, 22.626], [0.796, 2.532, 18.038], [2.501, 1.945, 17.087], [8.959, 2.231, 18.908], [2.228, 9.24, 22.673], [5.033, 9.232, 22.623], [2.547, 3.985, 20.849], [10.327, 3.996, 20.663], [6.863, 0.742, 15.72], [3.713, 5.728, 18.993], [2.229, 5.734, 22.667], [7.803, 0.486, 20.862], [6.329, 0.483, 22.249], [7.475, 9.237, 22.679], [9.796, 4.142, 17.876], [10.334, 0.487, 20.666], [6.866, 10.448, 18.215], [10.279, 2.248, 22.617], [2.553, 0.485, 20.858], [3.714, 7.365, 16.366], [5.084, 7.477, 20.664], [7.805, 7.49, 20.868], [5.07, 0.589, 18.594], [3.636, 2.163, 19.023], [9.106, 0.351, 16.932], [5.076, 3.982, 20.657], [2.223, 2.239, 22.668], [3.352, 3.868, 17.165], [7.619, 1.787, 17.179], [9.543, 9.182, 19.011], [5.783, 6.628, 15.807], [10.335, 7.501, 20.673], [7.802, 6.16, 15.356], [7.799, 3.991, 20.856], [3.667, 5.734, 21.14], [7.47, 2.236, 22.668], [8.917, 5.74, 21.152], [1.079, 3.989, 22.246], [2.968, 9.054, 17.308], [5.082, 0.479, 20.662], [8.887, 7.971, 16.642], [5.032, 5.728, 22.618], [7.383, 9.459, 16.456], [6.568, 8.617, 14.64], [10.129, 7.316, 18.382], [8.48, 3.759, 14.43], [5.028, 2.235, 22.615], [1.482, 7.712, 17.67], [3.936, 9.263, 18.981], [1.085, 7.49, 22.256], [1.08, 0.489, 22.251], [6.1, 8.139, 17.17], [3.668, 9.236, 21.145], [7.475, 5.733, 22.677], [8.913, 2.24, 21.143], [9.789, 5.932, 16.688], [10.285, 9.248, 22.637], [3.663, 2.236, 21.138], [6.018, 2.42, 18.218], [3.934, 0.386, 16.891], [6.469, 10.087, 12.21], [2.501, 5.777, 17.019], [2.023, 5.11, 15.2], [6.325, 3.984, 22.245], [10.275, 0.56, 18.478], [8.921, 9.24, 21.157], [2.554, 7.488, 20.861], [4.857, 4.113, 18.469], [10.363, 3.793, 15.236], [9.018, 5.689, 19.048], [1.541, 3.827, 19.332], [5.385, 4.186, 13.894], [0.964, 6.244, 11.464], [5.82, 5.364, 17.319], [7.617, 1.668, 11.835], [8.783, 6.664, 16.14], [9.009, 1.956, 13.739], [9.472, 0.266, 12.093], [1.968, 7.147, 11.675], [4.59, 3.562, 12.902], [8.305, 3.555, 16.589], [6.513, 3.566, 14.3], [5.298, 7.401, 18.772], [8.428, 8.488, 12.728], [6.863, 0.64, 11.466], [1.004, 5.229, 18.257], [8.744, 1.309, 12.626], [1.816, 8.415, 12.152]]}, "structure_after_r2SCAN": {"cell_angstrom": [10.5, 10.5, 28.0], "elements": "O Si O O O O O O Si Si O O O Si O O O Si O O Si O O O Si Si O Si Si Si Si O O O O O O Si Si O Si O Si O O O O O Si Si O O O Si O O O Si O O Si O Si O O Si Si O O O O O Hf O O O Hf O O O O O O O O O Hf O Hf O O O O O O O Hf O O O O O Hf O Hf O O O Hf O Hf Hf Hf O O O Hf O Hf Hf O O O Hf Hf O Hf O Hf O O Hf O O O Hf O Hf Hf Hf O Hf O O Li B B O O B O O O O O O Li O B O B B", "tags": "110000110001111101010001101100011000100010010101110001001001010101101000212111222211222212122122111221111212222212121111211221222122111112122111111111111111111111", "positions_angstrom": [[1.317, 5.026, 10.807], [0.76, 1.213, 9.426], [7.84, 9.416, 5.788], [8.157, 5.403, 7.578], [1.144, 0.239, 6.035], [3.814, 4.537, 5.776], [6.397, 8.374, 10.024], [6.418, 0.655, 10.014], [5.002, 1.686, 6.311], [2.759, 5.348, 6.738], [5.724, 2.92, 5.565], [4.028, 1.021, 11.726], [4.121, 9.841, 9.769], [3.156, 10.374, 10.995], [8.687, 4.541, 12.525], [5.888, 7.491, 12.32], [7.448, 3.324, 9.086], [8.969, 5.522, 11.34], [1.737, 1.59, 8.157], [2.072, 2.16, 14.914], [8.158, 5.497, 5.95], [0.932, 2.723, 5.837], [3.029, 6.828, 6.157], [9.372, 4.838, 9.927], [9.712, 9.144, 11.945], [9.995, 9.21, 8.841], [9.777, 8.722, 10.354], [1.318, 3.481, 11.261], [6.322, 9.556, 6.355], [4.019, 7.942, 6.773], [8.679, 4.283, 8.628], [5.281, 5.891, 10.139], [10.22, 6.479, 11.747], [1.177, 5.092, 6.637], [6.14, 9.698, 7.972], [0.122, 8.522, 5.792], [1.056, 3.42, 12.84], [4.744, 5.787, 8.635], [5.435, 4.437, 6.019], [9.903, 0.354, 8.89], [6.26, 6.986, 10.85], [5.652, 0.36, 5.694], [0.051, 3.935, 6.415], [5.065, 5.319, 14.109], [9.838, 3.474, 7.81], [5.266, 2.927, 10.349], [8.956, 8.503, 7.828], [1.719, 0.269, 10.363], [1.29, 3.518, 14.476], [6.194, 2.306, 9.231], [4.578, 7.365, 8.209], [5.369, 8.294, 5.941], [9.338, 4.465, 5.461], [6.842, 8.642, 12.988], [8.583, 6.984, 5.55], [2.973, 9.179, 6.682], [0.359, 2.491, 10.348], [1.333, 9.26, 6.639], [5.412, 1.902, 7.856], [2.79, 3.024, 10.817], [9.041, 8.372, 6.206], [2.897, 9.204, 12.057], [1.845, 1.586, 6.538], [7.715, 6.385, 10.86], [5.596, 4.886, 7.582], [4.162, 2.63, 11.521], [5.675, 9.665, 9.47], [3.397, 1.702, 6.128], [0.635, 8.809, 12.633], [3.217, 5.222, 8.321], [0.969, 8.95, 8.196], [6.674, 5.241, 5.321], [6.344, 7.158, 21.878], [1.519, -0.228, 17.188], [10.3, 5.419, 22.251], [0.843, 2.242, 17.707], [2.527, 1.652, 16.743], [8.994, 1.931, 18.537], [2.242, 8.916, 22.298], [5.047, 8.907, 22.247], [2.561, 3.66, 20.474], [10.341, 3.671, 20.288], [6.902, 0.433, 15.428], [3.739, 5.439, 18.625], [2.243, 5.41, 22.292], [7.817, 0.161, 20.487], [6.343, 0.158, 21.874], [7.489, 8.912, 22.304], [9.86, 3.845, 17.472], [10.348, 0.162, 20.291], [6.926, 10.239, 17.946], [10.293, 1.923, 22.242], [2.566, 0.16, 20.483], [3.812, 7.129, 16.084], [5.098, 7.152, 20.289], [7.819, 7.165, 20.493], [5.077, 0.284, 18.23], [3.648, 1.825, 18.651], [9.159, 0.1, 16.572], [5.09, 3.657, 20.281], [2.237, 1.914, 22.293], [3.363, 3.575, 16.834], [7.637, 1.532, 16.854], [9.528, 8.881, 18.624], [5.814, 6.466, 15.578], [10.349, 7.176, 20.298], [7.867, 5.927, 15.007], [7.813, 3.666, 20.481], [3.681, 5.409, 20.764], [7.484, 1.912, 22.293], [8.931, 5.415, 20.777], [1.093, 3.664, 21.871], [2.959, 8.803, 16.935], [5.096, 0.154, 20.286], [9.01, 7.755, 16.216], [5.046, 5.403, 22.243], [7.504, 9.204, 16.274], [6.55, 8.415, 14.533], [10.164, 7.01, 18.042], [8.408, 3.76, 14.339], [5.042, 1.91, 22.24], [1.52, 7.426, 17.314], [3.936, 8.966, 18.598], [1.099, 7.165, 21.881], [1.094, 0.164, 21.876], [6.302, 7.808, 17.028], [3.682, 8.911, 20.77], [7.489, 5.408, 22.302], [8.926, 1.916, 20.768], [9.839, 5.7, 16.338], [10.299, 8.923, 22.262], [3.677, 1.911, 20.763], [5.989, 2.12, 17.815], [3.959, 0.095, 16.511], [6.453, 10.042, 12.172], [2.56, 5.537, 16.767], [2.008, 4.895, 14.95], [6.339, 3.659, 21.869], [10.301, 0.274, 18.13], [8.935, 8.915, 20.782], [2.567, 7.163, 20.486], [4.886, 3.804, 18.105], [10.355, 3.524, 15.246], [9.048, 5.388, 18.664], [1.545, 3.522, 18.982], [5.361, 4.071, 13.711], [1.005, 6.195, 11.405], [5.814, 5.076, 16.957], [7.642, 1.601, 11.754], [8.863, 6.451, 15.776], [8.984, 1.934, 13.68], [9.508, 0.235, 12.072], [1.995, 7.115, 11.6], [4.473, 3.419, 12.839], [8.175, 3.392, 16.38], [6.48, 3.413, 14.1], [5.288, 7.081, 18.451], [8.434, 8.456, 12.678], [6.85, 0.594, 11.438], [1.039, 4.968, 17.941], [8.756, 1.273, 12.581], [1.816, 8.363, 12.115]]}, "run_times": ["melt and quench of 2 cells with the learned potential PET-MAD, 64 runs (162 atoms): 2,270 to 5,914 s each on 4 vCPUs (AMD EPYC, Intel Xeon).", "r²SCAN relaxation, 128 runs (162 atoms): 100 to 643 s each on 16 vCPUs (AMD EPYC, Intel Xeon).", "HSE06 single point, 4 runs (162 atoms): 391 to 588 s each on 16 vCPUs (AMD EPYC)."]}